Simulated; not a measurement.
{"formula": "Ba6TeS5", "space_group": "C2/m", "property": "band gap under pressure", "method": {"name": "r²SCAN+rVV10, from cells of slightly less and more volume with the shape and atoms relaxed, at 0 K", "program": "dft", "known_error": "In our tests of r²SCAN on nine mostly stiff crystals without moments, the gap's dE/d ln V was on average 1.0 eV from the measured one and its dE/dP 7 meV per GPa, though a soft crystal's error per GPa can be many times that."}, "notes": ["The slopes leave out spin–orbit coupling, which can change them.", "The remaining notes are on the crystal's structure and ground state.", "The gap in r²SCAN+rVV10 is typically 20 to 30% too narrow, by our tests.", "With spin–orbit coupling a gap in r²SCAN+rVV10 is usually too narrow, so it needn't be nearer the real one than the gap without."], "structure": {"cell": {"a": 7.965, "b": 13.789, "c": 7.955, "beta": 109.55}, "sites": [["Ba", "4i", 0.2614, 0, 0.7402], ["Ba", "8j", 0.2397, 0.3255, 0.7443], ["Te", "2a", 0, 0, 0], ["S", "2d", 0, 0.5, 0.5], ["S", "4g", 0, 0.333, 0], ["S", "4h", 0, 0.1642, 0.5]], "relaxed_in": "r²SCAN+rVV10", "starting_structure": "a calculated one from the Alexandria database"}, "values": {"gap_slope_with_pressure_meV_per_GPa": -45.2, "gap_slope_with_log_volume_eV": 1.95, "least_direct_gap_slope_with_log_volume_eV": 2.21, "hydrostatic_bulk_modulus_GPa": 43.2}, "ground_state": {"method": "r²SCAN+rVV10", "program": "dft", "energy_above_hull_meV_per_atom": 27, "band_gap_eV": 2.25, "band_gap_with_spin_orbit_eV": 2.12, "magnetic_order": "none"}, "notes_on_the_results": {"notes": ["With 2% less and more volume (steps of 0.02 in ln V), and the shape and atoms relaxed, the pressure changes by +0.90 and −0.83 GPa, which is a bulk modulus of 43.2 GPa. Each 1% of volume changes a by 0.33%, b by 0.34% and c by 0.33%, and the angles too.", "The r²SCAN+rVV10 gap changes by −41 meV when squeezed and by +37 meV when stretched, so dE/d ln V is 1.95 eV and dE/dP is −45.2 meV per GPa.", "The least direct gap changes by −46 meV when squeezed and by +42 meV when stretched, so its dE/d ln V is 2.21 eV and its dE/dP is −51.1 meV per GPa."]}, "run_times": {"this_property": ["r²SCAN+rVV10 relaxation in a fixed cell, 7 runs (12 atoms, 96 k-points): from 10 s (1 step) to 19 s (3 steps) on 16 vCPUs (AMD EPYC), summing to 1.7 min.", "r²SCAN+rVV10 single point with band energies, 3 runs (12 atoms, 3×3×3 k-mesh, bands at 48 k-points): 9 to 10 s each on 16 vCPUs (AMD EPYC), summing to 29 s.", "Together these used 35 vCPU-minutes."]}}